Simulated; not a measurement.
{"step": "Hf(N(CH3)2)(NH)* → Hf(N(CH3)2)* + NH*", "face": "HfN(100)", "about": "Part of a network of reactions for the thermal atomic layer deposition of HfN on itself. The slab was cut from the crystal at rev-vdW-DF2's lattice (a = 4.529 Å), and is 6.9 Å thick, with its lowest 50% of atoms held and Hf and N outermost. In rev-vdW-DF2 it had the lowest surface energy of 6 endings with the film's own formula, of 6 low-index faces that aren't polar, each in its smallest cell. In rev-vdW-DF2's tests of this slab with Cl, CO and an adatom, a finer k-mesh than the energies' moved an energy of adsorption by up to 0.02 eV (1.1%), a wider cell (where the site was the same) by 0.01 eV (0.6%), and more held layers by 0.07 eV (3.0%), where the percentages are of those energies' mean size. Its low work function can bring the program's warning of density in the vacuum, but 7.5 Å more vacuum moved the energies of NH₃, NH₂ and Br by at most 0.001 eV (0.1% of their binding). Vibrations are taken on a rigid slab, so by the reduced mass the stretch of a bond to one of its N, other than H's, can be a quarter or more too low.", "method": "Plane-wave PAW DFT in our DFT code. rev-vdW-DF2 made the structures and vibrations, from starts that learned potentials proposed, and r²SCAN+rVV10, optB88-vdW and RPBE are single points on those structures. optB88-vdW is close kin to rev-vdW-DF2, so their agreement shows little, and RPBE has no dispersion, so it binds large fragments too weakly. A star marks what is adsorbed. Each fragment is alone in its cell on a clean face, where a film that grows is crowded and rough. Energies are electronic, with no zero-point energy unless they say so. The slab is Hf40N40, with its lowest 40 atoms held, in a cell of 1.03 nm² by 25 Å, with a dipole correction. Its k-mesh is 2×2 shifted for structures and 3×3 for energies, which are extrapolated from a Gaussian smearing of 0.2 eV. Each energy had a search for lower electronic states. rev-vdW-DF2's also tested for a magnet, and the other methods have spin only where it found one. Wavenumbers are with the slab held still, so by the reduced mass the stretch of a bond to one of its atoms is too low, by up to about half where that atom is much the lighter. Reactants and products are each at their lowest found, and apart, from runs that aren't among those timed here. Atoms count as bonded within 1.22 times the sum of their covalent radii plus 0.1 Å, and hollows of different stacking aren't told apart.", "search": "The learned potential PET-MAD began 18 scans and 40 guesses with the bonds half made, and refined the lowest, which it also tried at 24 other places. Another learned potential climbed from 32 copies of the lowest tops. DFT tried 2 of the lowest paths, and a lower one may exist. Moves between sites and conformers are taken to be faster than the step. One calculator jumped between all these structures, which is the likely cause of any warning on its trajectory's energy.", "known_errors": ["Against 15 barriers of small molecules on Ru, Rh, Ir and NiAl, derived from measurements (three are those of functionals that match molecular beams, one of them RPBE), the mean absolute error was 0.41 eV (46% of the mean size) in rev-vdW-DF2, 0.50 (55%) in r²SCAN+rVV10, 0.35 (39%) in optB88-vdW and 0.16 (18%) in RPBE. On average rev-vdW-DF2 put the 7 from the gas 0.56 eV (77%) too low, the 5 splittings on the surface 0.29 eV (31%) too low and the 3 recombinations 0.28 eV (22%) too high. In rev-vdW-DF2, 29 differences between them of over 0.2 eV (0.87 on average) were 58% off, and 86% had the right sign. So rev-vdW-DF2 missed our pass mark (0.2 eV and 25%, with differences under 50% off and 85% right in sign). RPBE met it. Trends between faces are barely tested. No measured case had a halogen, a precursor or a large ligand, or was on Mo or a silicide.", "In all 26 whole reactions that were checked against tabulated enthalpies (of metal halides, carbonyls and RuO₄), all four methods put the way from the gaseous precursor to the film too far uphill, by a mean 1.6 to 1.9 eV a molecule (47% to 57% of the mean size). Their spread doesn't show this error, and how it's shared among the steps is unknown.", "A random 162 steps were searched again on PET-MAD alone, about three times as hard and from another seed. In rev-vdW-DF2 its top was over 0.1 eV lower (about 14% of a typical barrier) in 24, and that much higher in 11. Only 10 of the lower ones were converged saddles that lead to the products, and those were at most 0.5 eV lower.", "As a test of the program alone, VASP made r²SCAN+rVV10 single points on the same structures for 1099 steps of smaller fragments without spin. Its barriers differed from our DFT code's by a mean 0.004 eV (0.6% of their mean size), and by at most 0.03."], "outcome": "The top is a saddle that was converged on DFT's forces, with a negative curvature along its mode. DFT relaxations from its two sides gave the structures before and after it. Those could stop at 0.05 eV/Å, so either may be a shelf and no true minimum.", "top_above_the_reactants_eV": {"rev-vdW-DF2": 2.38, "r²SCAN+rVV10": 2.49, "optB88-vdW": 2.35, "RPBE": 2.41, "range": "0.14 eV, 6% of their mean size (0.14 eV without RPBE)"}, "reaction_energy_eV": {"rev-vdW-DF2": 2.32, "r²SCAN+rVV10": 2.25, "optB88-vdW": 2.23, "RPBE": 2.1, "range": "0.22 eV, 10% of their mean size (0.09 eV without RPBE)", "signs": "agree"}, "rates": {"about": "By transition-state theory, at kT/h over the highest in free energy of the top and the two sides, with no tunnelling, diffusion or count of equivalent paths. Where two fragments meet, a constant is per site, and is to be multiplied by both coverages. The adsorbate's atoms vibrate harmonically on a rigid slab, with imaginary modes and those under 50 cm⁻¹ raised to that, which understates the entropy of what is loosely bound.", "°C": [200, 300, 400], "forward": {"rev-vdW-DF2_zero_point_change_to_the_top_eV": -0.02, "rev-vdW-DF2_prefactor_over_the_top_at_300_°C_per_s": "5.5e+12", "log10_rate_constant_per_s": {"rev-vdW-DF2": [-12.5, -8.0, -4.9], "r²SCAN+rVV10": [-13.6, -9.0, -5.7], "optB88-vdW": [-12.1, -7.8, -4.7], "RPBE": [-12.7, -8.2, -5.1], "range": [1.5, 1.2, 1.0], "range_without_RPBE": [1.5, 1.2, 1.0]}}, "backward": {"rev-vdW-DF2_zero_point_change_to_the_top_eV": -0.01, "rev-vdW-DF2_prefactor_over_the_top_at_300_°C_per_s": "1.7e+12", "log10_rate_constant_per_s": {"rev-vdW-DF2": [11.7, 11.8, 11.8], "r²SCAN+rVV10": [9.8, 10.2, 10.5], "optB88-vdW": [11.1, 11.3, 11.4], "RPBE": [9.1, 9.7, 10.1], "range": [2.6, 2.1, 1.7], "range_without_RPBE": [1.9, 1.6, 1.3]}}}, "in_rev-vdW-DF2": {"apart": {"Hf(N(CH3)2)(NH)*": "Hf to 4 Hf and 1 N; N to 1 Hf (×2)", "Hf(N(CH3)2)*": "Hf to 4 Hf and 1 N; N to 1 Hf", "NH*": "N to 1 Hf"}, "along_the_path": {"before": {"eV_against_the_top_on_the_structures_mesh": -2.37, "parting_Hf1–N11_Å": 2.0, "bonded": "Hf to 4 Hf and 1 N; N to 1 Hf (×2)"}, "top": {"eV_against_the_top_on_the_structures_mesh": 0.0, "parting_Hf1–N11_Å": 3.11, "bonded": "Hf to 4 Hf and 1 N; N to 1 Hf; N to 2 Hf"}, "after": {"eV_against_the_top_on_the_structures_mesh": -0.08, "parting_Hf1–N11_Å": 3.66, "bonded": "Hf to 4 Hf and 1 N; N to 1 Hf; N to 2 Hf"}}, "at_the_top": {"bonds_to_the_slab_Å": {"Hf1–N(s)": [2.09], "Hf1–Hf(s)": [3.0, 3.05, 3.12, 3.19], "N6–Hf(s)": [2.32], "N11–Hf(s)": [2.1, 2.42]}, "own_bonds_Å": {"Hf1–N6": 2.2, "C2–N6": 1.48, "N6–C7": 1.47}, "bader_charge_e": -0.98, "bader_charges_e": {"Hf1": 0.86, "C2": 0.29, "N6": -1.22, "C7": 0.29, "N11": -1.4}, "work_function_eV": {"clean": 2.87, "with_it": 2.91}, "d_band_centre_of_the_bonded_atoms_when_clean_eV": 1.44, "largest_move_of_a_slab_atom_Å": 0.3, "wavenumbers_cm-1": "179i 69 75 84 132 143 154 224 240 242 247 256 373 470 500 514 739 875 1014 1058 1092 1110 1192 1365 1389 1409 1424 1436 1448 2830 2843 2889 2896 2988 2997 3242", "structure_Å": "Hf1 0.00 0.00 2.05; C2 0.01 2.96 3.05; H3 -1.01 2.93 2.65; H4 0.40 4.00 2.93; H5 -0.03 2.76 4.14; N6 0.88 1.99 2.35; C7 2.20 1.99 3.00; H8 2.13 1.83 4.09; H9 2.70 2.98 2.85; H10 2.84 1.21 2.56; N11 -0.61 -3.04 1.76; H12 0.25 -2.92 2.31; Hf(s) 2.01 -0.88 -0.07; Hf(s) -1.14 -1.93 0.05; Hf(s) 0.91 2.21 0.04; Hf(s) -2.15 1.13 -0.02; N(s) -0.07 0.12 -0.03; Hf(s) -0.14 -4.74 0.10"}}, "run_times": ["a search for a fragment's poses with the learned potential PET-MAD (92 atoms): 546 s on 16 vCPUs (Intel Xeon).", "a search for a step's saddles with the learned potential PET-MAD (92 atoms): 1,315 s on 16 vCPUs (AMD EPYC).", "rev-vdW-DF2 search for a saddle and its ends in our DFT code, with the learned potential PET-MAD choosing the steps (92 atoms): 1,224 s on 16 vCPUs (AMD EPYC).", "rev-vdW-DF2 relaxation of a slab in our DFT code (80 atoms): 41 s on 16 vCPUs (AMD EPYC).", "rev-vdW-DF2 single point on a slab in our DFT code, with a search for lower electronic states, 3 runs (80 to 92 atoms): 50 to 641 s each on 16 vCPUs (AMD EPYC, Intel Xeon).", "r²SCAN+rVV10 single point on a slab in our DFT code, with a search for lower electronic states, 2 runs (80 to 92 atoms): 185 to 795 s each on 16 vCPUs (AMD EPYC, Intel Xeon).", "optB88-vdW single point on a slab in our DFT code, with a search for lower electronic states, 2 runs (80 to 92 atoms): 68 to 70 s each on 16 vCPUs (AMD EPYC).", "RPBE single point on a slab in our DFT code, with a search for lower electronic states, 2 runs (80 to 92 atoms): 60 to 89 s each on 16 vCPUs (AMD EPYC).", "searches for saddles and their ends with a learned potential, and not DFT (92 atoms): 24 s on one shared H100.", "rev-vdW-DF2 force constants of an adsorbate by finite differences in our DFT code, 2 runs (92 atoms): 891 to 2,194 s each on 16 vCPUs (AMD EPYC, Intel Xeon)."]}